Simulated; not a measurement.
{"formula": "ScNbFe4", "space_group": "F-43m", "property": "orbital make-up of the electronic states", "method": {"name": "r²SCAN, with Löwdin's projections of the states", "program": "our DFT code", "known_error": "In our tests on 61 crystals, our DFT code and VASP agreed within 0.05 eV on a centre and 1 point on a share nine times in ten, but another choice of orbitals often changes a share by 10 to 60% of itself, and typically moves a centre by 0.1 eV, or by 0.3 for an early metal's d and 0.7 for a metal's p."}, "notes": ["Our DFT code projects the states on free atoms' orbitals, made orthogonal by Löwdin's method, and our own script averages over energy, so counts and shares are approximate.", "A shell's centre is the mean energy of the middle 80% of its filled states, over all its element's atoms, and its marks are the means around their 10% and 90% points. Its count includes its share of the bonds, so a formally empty shell has one too.", "Energies are from the Fermi level, and states are counted down to −12 eV, or −17 for Sc 3d and Nb 4d. A shell may have gaps between its marks, so its centre is a mean and needn't be a level. Weight in a distant band can pull a mark far out, and the centre too.", "Densities of states are of both spins, and are converged to about 5%, except beside narrow peaks and in dips. Those at the Fermi level are averaged over about 0.1 eV, so beside a steep edge they take in its tail.", "The rest of the states lies in shells that aren't named, such as most elements' outer s, or in no orbital, as between the atoms. Most metals' empty p shells aren't projected on, so their neighbours' counts and shares take in part of that weight.", "The d shell of Sc is wide enough to take in part of the neighbours' states, so its weight in the filled states and at the Fermi level can be too high.", "The remaining notes are on the crystal's structure and ground state.", "r²SCAN puts the magnetic metals Cr, Fe and Co too low in energy beside many of their compounds, so one that has been made can seem unstable, most of all where that element is among its competing phases.", "r²SCAN can give a metal moments that are too large, or that the real one lacks, and can choose the wrong order."], "structure": {"cell": {"a": 6.966}, "sites": [["Sc", "4a", 0, 0, 0], ["Nb", "4c", 0.25, 0.25, 0.25], ["Fe", "16e", 0.6251, 0.6251, 0.6251]], "relaxed_in": "r²SCAN", "starting_structure": "a calculated one from the Open Quantum Materials Database"}, "values": {"filled_shells": {"Sc 3d": {"electrons_per_atom": 1.9, "centre_eV": -2.14, "lower_mark_eV": -4.4, "upper_mark_eV": -0.7}, "Nb 4d": {"electrons_per_atom": 4.3, "centre_eV": -2.52, "lower_mark_eV": -4.4, "upper_mark_eV": -0.9}, "Fe 3d": {"electrons_per_atom": 6.8, "centre_eV": -2.6, "lower_mark_eV": -4.3, "upper_mark_eV": -1.0}}, "states_at_the_fermi_level_per_eV_per_atom": 0.7, "mean_states_per_eV_per_atom_in_ranges_from_the_fermi_level": {"−1.5 to 0 eV": 1.09, "−0.3 to 0 eV": 0.58, "0 to 0.3 eV": 0.69, "0 to 1.5 eV": 1.09}, "shares_at_the_fermi_level_percent": {"Fe 3d": 45, "Nb 4d": 21, "Sc 3d": 12, "the rest": 22}, "states_at_the_fermi_level_per_eV_per_atom_of_its_element": {"Sc 3d": 0.52, "Nb 4d": 0.87, "Fe 3d": 0.48}}, "ground_state": {"method": "r²SCAN", "program": "our DFT code", "energy_above_hull_meV_per_atom": 7, "magnetic_order": "ferrimagnetic"}, "notes_on_the_results": {"notes": ["Within 1.5 eV of the Fermi level the density of states, per eV and atom and averaged over about 0.1 eV, is highest (2.21) at −1.30 eV. It stays above half of that from −1.53 to −0.78 eV, which reaches beyond those 1.5 eV. Within 1.5 eV of the Fermi level it is lowest (0.20) at −0.45 eV."]}, "run_times": {"this_property": ["Our DFT code, r²SCAN single point with density of states (6 atoms, 9×9×9 k-mesh, 16×16×16 k-mesh for the density of states, spin-polarised): 69 s on 4 vCPUs (AMD EPYC)."]}}